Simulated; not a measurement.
{"material": "amorphous Al₀.₆B₀.₄O₁.₅ on GaN", "family": "amorphous insulators on GaN and silicon carbide", "design": {"channel": "GaN", "host": "Al", "guest": "B", "share": 0.4, "nitrogen": 0}, "what": "one cell of amorphous Al₀.₆B₀.₄O₁.₅", "formula": "Al30B20O75", "method": "Quenched from the melt with the learned potential PET-MAD, which also gave the vibrations, and relaxed with its cell in r²SCAN (our DFT code). The gap with vibrations is from one snapshot, so its difference from the gap at rest is noisy. A gap is at Γ. It passes over one filled level for every 20 anions, and up to as many empty ones that are spread over fewer than ten atoms. The optical permittivity is from r²SCAN in VASP.", "check_against_measurements": {"summary": "Barriers for holes were compared with 18 photoemission values from three groups, mostly of simple oxides on GaN. A change of insulator within one group's values was 0.63 eV off, against 1.03 eV for predicting no change, but among the metal oxides alone it was hardly better than predicting no change. Barriers for electrons failed the same check (1.6 eV off, no better than no change), and oxynitrides, the interface's own dipole and the other properties are unchecked.", "properties": {"barrier for holes": {"bar": "missed, with an error in a change of 0.63 eV, where 0.5 was allowed and predicting no change gives 1.03", "least_change_taken_as_resolved": "0.65 eV"}}, "failed": {"barrier for electrons": "an error in a change of 1.63 eV, against a bar of 0.50 and 1.60 for predicting no change"}}, "known_limit": "Against 12 measured cases on GaN and SiC, ten of this method's conduction edges were within about 0.8 eV, as often high as low. MgO's was about 3 eV too low, and that of an oxide of Al and Ti 1.5 eV too high. So a change in the barrier for electrons between insulators was no better than predicting none.", "caveats": ["By our own rule, a cell is partly crystallised if its cations' strongest Bragg peak is over half a perfect crystal's. Glassy ones have 0.15 to 0.4 of it, and some lie between.", "The hybrid's gaps of these glasses can miss those of real films by about 2 eV either way. Silica's is 9.9 eV against a measured 8.9 (Afanas'ev and Stesmans, 2000), and MgO's barriers on GaN are 2.3 eV for holes and 0.1 for electrons, against a measured 1.2 and 2.8 (Supardan and colleagues, 2019)."], "quench_ps": 14.1, "partly_crystallised": false, "density_g_cm3": 2.432, "optical_permittivity_zz": 2.386, "gap_ev": {"r2scan": 4.753, "hse06": 5.858, "dielectric_dependent_pbe0": 8.317, "dielectric_dependent_pbe0_with_vibrations": 8.104}, "cations": {"Al": {"anions_around": 4.267, "median_bond_angstrom": 1.794}, "B": {"anions_around": 3.0, "median_bond_angstrom": 1.37}}, "largest_force_left_ev_angstrom": 0.051, "structure_from_learned_potential": {"lattice_angstrom": [[11.491, 0.0, 0.0], [0.0, 11.491, 0.0], [0.0, 0.0, 11.491]], "sites_fractional": [["B", 0.627, 0.5872, 0.142], ["O", 0.2093, 0.7351, 0.8057], ["O", 0.0037, 0.2072, 0.863], ["O", 0.9968, 0.0103, 0.9357], ["O", 0.3167, 0.5749, 0.3474], ["O", 0.7215, 0.3971, 0.349], ["O", 0.2717, 0.0626, 0.1089], ["B", 0.9402, 0.6597, 0.9889], ["O", 0.3494, 0.1314, 0.3488], ["O", 0.11, 0.711, 0.2979], ["O", 0.2967, 0.4812, 0.7331], ["O", 0.6938, 0.8989, 0.2241], ["O", 0.4143, 0.6693, 0.9685], ["O", 0.9756, 0.3919, 0.9467], ["Al", 0.3274, 0.182, 0.025], ["O", 0.2147, 0.8757, 0.5066], ["Al", 0.4406, 0.9532, 0.9298], ["Al", 0.6955, 0.1805, 0.0066], ["B", 0.8704, 0.4516, 0.9467], ["B", 0.436, 0.5556, 0.3841], ["O", 0.5535, 0.6735, 0.1741], ["B", 0.2214, 0.8555, 0.8202], ["B", 0.0072, 0.3251, 0.8528], ["Al", 0.2199, 0.5794, 0.8142], ["B", 0.0486, 0.6131, 0.3599], ["B", 0.5248, 0.9217, 0.5018], ["Al", 0.1206, 0.0365, 0.1513], ["O", 0.3049, 0.6495, 0.1296], ["O", 0.3559, 0.7563, 0.5978], ["Al", 0.3314, 0.9908, 0.2471], ["Al", 0.9276, 0.1404, 0.9867], ["Al", 0.0492, 0.0547, 0.7963], ["O", 0.1158, 0.9032, 0.782], ["O", 0.0122, 0.9941, 0.4872], ["B", 0.633, 0.8527, 0.8253], ["B", 0.9201, 0.208, 0.4432], ["Al", 0.2192, 0.4562, 0.3946], ["O", 0.6067, 0.0772, 0.0599], ["O", 0.2488, 0.3117, 0.3717], ["O", 0.9732, 0.6788, 0.098], ["B", 0.5259, 0.2689, 0.1507], ["O", 0.4164, 0.2672, 0.1108], ["Al", 0.5484, 0.6238, 0.9083], ["O", 0.7886, 0.1154, 0.8957], ["B", 0.8026, 0.8756, 0.1873], ["O", 0.4846, 0.0107, 0.2561], ["Al", 0.0496, 0.7492, 0.7691], ["O", 0.8644, 0.3966, 0.1979], ["O", 0.9688, 0.2176, 0.3362], ["O", 0.5876, 0.2446, 0.8816], ["B", 0.7694, 0.4424, 0.25], ["Al", 0.94, 0.9243, 0.5912], ["O", 0.7559, 0.6818, 0.5831], ["Al", 0.434, 0.7518, 0.126], ["Al", 0.149, 0.9936, 0.4396], ["O", 0.2414, 0.5488, 0.959], ["O", 0.5736, 0.8317, 0.5665], ["O", 0.5535, 0.2412, 0.2671], ["O", 0.554, 0.9375, 0.8341], ["Al", 0.7199, 0.8184, 0.6157], ["O", 0.548, 0.2306, 0.4828], ["O", 0.5524, 0.4832, 0.8384], ["Al", 0.9622, 0.8799, 0.0014], ["Al", 0.8984, 0.6464, 0.5628], ["O", 0.4296, 0.1091, 0.9251], ["O", 0.5258, 0.5917, 0.6741], ["O", 0.4705, 0.4449, 0.3774], ["O", 0.6251, 0.7414, 0.8594], ["Al", 0.7248, 0.068, 0.5171], ["Al", 0.1183, 0.2153, 0.5894], ["O", 0.442, 0.1977, 0.7398], ["O", 0.8739, 0.5715, 0.9481], ["O", 0.4939, 0.6457, 0.4279], ["O", 0.9707, 0.7531, 0.9073], ["O", 0.7145, 0.5426, 0.2048], ["B", 0.4913, 0.1836, 0.8525], ["O", 0.1596, 0.1268, 0.7134], ["O", 0.2424, 0.3071, 0.6401], ["Al", 0.7737, 0.0463, 0.7633], ["O", 0.3077, 0.9118, 0.8702], ["B", 0.3155, 0.6142, 0.016], ["O", 0.7313, 0.8879, 0.7586], ["O", 0.2189, 0.4862, 0.5423], ["B", 0.0084, 0.4929, 0.7154], ["O", 0.6794, 0.124, 0.6598], ["O", 0.3414, 0.8259, 0.2413], ["O", 0.7917, 0.9326, 0.5463], ["B", 0.3239, 0.8476, 0.5328], ["O", 0.7726, 0.391, 0.926], ["Al", 0.9201, 0.2528, 0.1992], ["O", 0.9671, 0.7757, 0.6408], ["O", 0.4792, 0.8829, 0.0606], ["Al", 0.504, 0.124, 0.3628], ["O", 0.8289, 0.8862, 0.0687], ["O", 0.0703, 0.5844, 0.7686], ["Al", 0.5837, 0.965, 0.15], ["O", 0.5876, 0.0155, 0.4601], ["O", 0.5778, 0.3874, 0.6546], ["O", 0.2555, 0.2455, 0.9094], ["O", 0.8257, 0.1932, 0.0906], ["O", 0.0311, 0.1563, 0.1156], ["O", 0.6087, 0.5428, 0.0274], ["O", 0.1971, 0.1404, 0.4778], ["O", 0.9213, 0.0217, 0.713], ["Al", 0.2605, 0.6974, 0.2693], ["Al", 0.0074, 0.7821, 0.2057], ["O", 0.177, 0.9929, 0.2902], ["Al", 0.4897, 0.6914, 0.5693], ["Al", 0.6248, 0.4006, 0.9536], ["O", 0.8862, 0.8428, 0.265], ["Al", 0.5678, 0.2381, 0.6383], ["O", 0.092, 0.5085, 0.3365], ["O", 0.9809, 0.239, 0.5422], ["O", 0.9314, 0.5172, 0.6353], ["B", 0.2546, 0.4297, 0.6362], ["O", 0.4093, 0.9233, 0.4826], ["O", 0.0707, 0.8919, 0.1133], ["B", 0.5521, 0.4846, 0.7143], ["B", 0.2652, 0.2009, 0.397], ["Al", 0.2775, 0.2187, 0.7653], ["O", 0.807, 0.1685, 0.4512], ["O", 0.9613, 0.6464, 0.4264], ["Al", 0.5856, 0.3485, 0.3816], ["O", 0.0368, 0.3785, 0.7494], ["O", 0.6175, 0.3122, 0.0836]]}, "structure_after_r2scan": {"lattice_angstrom": [[11.6, 0.041, -0.164], [0.041, 11.214, 0.043], [-0.164, 0.043, 11.685]], "sites_fractional": [["B", 0.6222, 0.5865, 0.1442], ["O", 0.2079, 0.7316, 0.8063], ["O", 0.9988, 0.2044, 0.8655], ["O", 0.9986, 0.0068, 0.9363], ["O", 0.3297, 0.5821, 0.34], ["O", 0.7328, 0.3907, 0.3436], ["O", 0.2684, 0.0649, 0.1071], ["B", 0.937, 0.6585, 0.9845], ["O", 0.3509, 0.131, 0.3507], ["O", 0.1104, 0.702, 0.2957], ["O", 0.2979, 0.477, 0.7451], ["O", 0.6934, 0.8923, 0.2136], ["O", 0.4061, 0.6645, 0.9722], ["O", 0.9704, 0.395, 0.9403], ["Al", 0.3254, 0.1845, 0.0224], ["O", 0.2146, 0.8629, 0.482], ["Al", 0.4411, 0.9539, 0.9274], ["Al", 0.6929, 0.1747, 0.0033], ["B", 0.8637, 0.4516, 0.9427], ["B", 0.4508, 0.5631, 0.3751], ["O", 0.543, 0.6672, 0.179], ["B", 0.2209, 0.8546, 0.8198], ["B", 0.0028, 0.3243, 0.8517], ["Al", 0.2153, 0.5728, 0.82], ["B", 0.0599, 0.6228, 0.3844], ["B", 0.5205, 0.9216, 0.504], ["Al", 0.1199, 0.0368, 0.1479], ["O", 0.295, 0.6548, 0.127], ["O", 0.3523, 0.7539, 0.5942], ["Al", 0.3297, 0.9958, 0.2466], ["Al", 0.9234, 0.1367, 0.9863], ["Al", 0.0455, 0.0569, 0.7983], ["O", 0.115, 0.9044, 0.7825], ["O", 0.0167, 0.9936, 0.4956], ["B", 0.6286, 0.8549, 0.8259], ["B", 0.917, 0.2072, 0.4397], ["Al", 0.252, 0.4626, 0.4095], ["O", 0.6025, 0.0731, 0.0559], ["O", 0.2506, 0.314, 0.3775], ["O", 0.9708, 0.6765, 0.0928], ["B", 0.527, 0.2672, 0.1491], ["O", 0.4169, 0.2652, 0.1107], ["Al", 0.5398, 0.6259, 0.9126], ["O", 0.7859, 0.1106, 0.8955], ["B", 0.8024, 0.8739, 0.1804], ["O", 0.4836, 0.0114, 0.2526], ["Al", 0.0481, 0.7485, 0.7704], ["O", 0.8679, 0.399, 0.1928], ["O", 0.9574, 0.2065, 0.3315], ["O", 0.5859, 0.2429, 0.882], ["B", 0.774, 0.442, 0.2464], ["Al", 0.9365, 0.9282, 0.5933], ["O", 0.757, 0.6788, 0.5812], ["Al", 0.427, 0.7512, 0.1259], ["Al", 0.1444, 0.9911, 0.4326], ["O", 0.2322, 0.5442, 0.9638], ["O", 0.5693, 0.8324, 0.5722], ["O", 0.5571, 0.239, 0.2649], ["O", 0.552, 0.9442, 0.8329], ["Al", 0.7166, 0.8159, 0.6172], ["O", 0.5527, 0.2353, 0.4806], ["O", 0.5466, 0.4832, 0.8431], ["Al", 0.964, 0.8759, 0.0038], ["Al", 0.8986, 0.6489, 0.5602], ["O", 0.4243, 0.1127, 0.9221], ["O", 0.5281, 0.5986, 0.6829], ["O", 0.487, 0.4519, 0.3569], ["O", 0.6183, 0.7439, 0.8668], ["Al", 0.7188, 0.0723, 0.5196], ["Al", 0.1189, 0.2141, 0.5844], ["O", 0.4381, 0.2017, 0.739], ["O", 0.8645, 0.5741, 0.9444], ["O", 0.5033, 0.6499, 0.4323], ["O", 0.9723, 0.7516, 0.9056], ["O", 0.7132, 0.5442, 0.2058], ["B", 0.4883, 0.1856, 0.8506], ["O", 0.1533, 0.1299, 0.7142], ["O", 0.238, 0.3115, 0.6393], ["Al", 0.7712, 0.045, 0.7632], ["O", 0.3091, 0.9106, 0.8674], ["B", 0.3069, 0.6127, 0.0181], ["O", 0.7254, 0.8851, 0.7587], ["O", 0.3153, 0.4815, 0.5441], ["B", 0.0075, 0.489, 0.7115], ["O", 0.6752, 0.1247, 0.66], ["O", 0.3398, 0.8302, 0.2388], ["O", 0.7879, 0.9338, 0.5506], ["B", 0.3214, 0.8433, 0.5231], ["O", 0.7673, 0.3882, 0.9261], ["Al", 0.9172, 0.249, 0.1951], ["O", 0.9646, 0.7769, 0.6438], ["O", 0.4744, 0.8811, 0.0583], ["Al", 0.5043, 0.1242, 0.36], ["O", 0.8315, 0.8889, 0.0655], ["O", 0.0683, 0.5807, 0.7678], ["Al", 0.5789, 0.9626, 0.1487], ["O", 0.5841, 0.0145, 0.4598], ["O", 0.5768, 0.3903, 0.6612], ["O", 0.2503, 0.2498, 0.9079], ["O", 0.8225, 0.1895, 0.0873], ["O", 0.0274, 0.1575, 0.1138], ["O", 0.6064, 0.5454, 0.0298], ["O", 0.2008, 0.1367, 0.4786], ["O", 0.9169, 0.0236, 0.7147], ["Al", 0.2592, 0.7015, 0.2666], ["Al", 0.0047, 0.7744, 0.2052], ["O", 0.1753, 0.0013, 0.2873], ["Al", 0.4854, 0.6887, 0.5715], ["Al", 0.6228, 0.4008, 0.9565], ["O", 0.8858, 0.8396, 0.2596], ["Al", 0.5639, 0.2405, 0.637], ["O", 0.115, 0.5207, 0.4049], ["O", 0.9849, 0.2447, 0.5315], ["O", 0.9363, 0.5143, 0.6261], ["B", 0.2847, 0.4286, 0.6399], ["O", 0.4059, 0.9245, 0.4819], ["O", 0.071, 0.8872, 0.117], ["B", 0.551, 0.4875, 0.7216], ["B", 0.2675, 0.1997, 0.4005], ["Al", 0.2712, 0.2221, 0.7665], ["O", 0.8057, 0.1691, 0.457], ["O", 0.9641, 0.6642, 0.4293], ["Al", 0.5965, 0.3484, 0.3748], ["O", 0.0322, 0.3726, 0.7485], ["O", 0.6156, 0.3103, 0.0831]]}, "run_times": ["r²SCAN and HSE06 on the channel's crystal in our DFT code (4 atoms): 11 s on 16 vCPUs (Intel Xeon).", "melt, quench and vibrations of the glass with PET-MAD, 6 runs (125 atoms): 1,230 to 2,895 s each on 4 vCPUs (AMD EPYC, Intel Xeon).", "r²SCAN relaxation of the glass in our DFT code, 6 runs (125 atoms): 151 to 278 s each on 16 vCPUs (AMD EPYC).", "levels of the glass in our DFT code, once with HSE06 and twice with dielectric-dependent PBE0, 6 runs (125 atoms): 172 to 465 s each on 16 vCPUs (AMD EPYC, Intel Xeon).", "melt and quench of the insulator on the channel with PET-MAD, 10 runs (307 atoms): 776 to 2,250 s each on 16 vCPUs (AMD EPYC, Intel Xeon).", "r²SCAN relaxation of the stack in our DFT code, 10 runs (397 atoms): 310 to 923 s each on 16 vCPUs (AMD EPYC)."]}